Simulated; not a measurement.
{"title": "On MgF₂(110), one Mg atom takes 2 OH in exchange for the surface's halide", "sort": "ligand exchange", "process": "A model of a step in thermal atomic layer etching. Materials and reagents are varied systematically, so this pair needn't be a known or workable etch.", "surface": "MgF₂(110). The reacting atom is one of the top Mg atoms, chosen for its low coordination. It starts with 5 F as neighbours, of which no F is terminal.", "notation": "Each energy is that of its equation's right side less the left, so it's negative where energy is released. What isn't in square brackets is a gas.", "series": [{"series": "On fluorides and fluorinated surfaces, a metal atom takes 2 OH in exchange for the surface's halide", "what_changes": "the surface", "here": "MgF₂(110)"}, {"series": "On MgF₂(110), one Mg atom takes 2 of an anionic ligand in exchange for the surface's halide", "what_changes": "the ligand", "here": "OH"}, {"series": "On MgF₂(110), one Mg atom takes one OH after another", "what_changes": "their number", "here": 2}, {"series": "On fluorides and fluorinated surfaces, a metal atom takes as many OH as its valence", "what_changes": "the surface", "here": "MgF₂(110)"}], "method": {"slab": "The slab was cut from the crystal, at r²SCAN+rVV10's lattice, as a stoichiometric and nonpolar one whose ending the learned potential PET-MAD chose. Both its sides were relaxed in r²SCAN+rVV10 before its lowest atoms were held. For this record DFT relaxed all but the 40 held atoms of the slab's 144 (Mg₄₈F₉₆), in a periodic cell of 13.02 by 13.78 Å at 62° (1.58 nm²) that is 30 Å high.", "dft": "Plane-wave PAW DFT in our DFT code, with a cutoff of 570 eV (around which the plane waves fade out), the Γ point alone, Gaussian smearing of 0.02 eV and a dipole correction. Each gas is one molecule in a box, at the same cutoff. Structures were converged on r²SCAN+rVV10's own forces, to 0.03 eV/Å unless a doubt says otherwise, by our optimiser, in which a learned potential only chooses the next point. Each energy is then a single point with a search for lower electronic states, magnetic ones included. The values in HSE06-D3(BJ), rev-vdW-DF2, RPBE and ωB97M-V are such single points on r²SCAN+rVV10's structures, and not those methods' own minima or saddles. RPBE has no dispersion term, so can put a state that dispersion binds, as it does a large adsorbed molecule, far too high.", "search": "Each changed surface was searched with the potential PET-MAD-S 1.6, learned from r²SCAN without spin, with D3(BJ) added, in 144 to 528 relaxations from random starts, short hot dynamics, ligands placed anew and hops of anions. Only forms in which every ligand is whole and bonded to the reacting atom, and no other metal atom has moved by over 1.6 Å, were counted. Those counts include a deeper search, from new starts and with more moves of anions, for the surface with 2 OH on its Mg atom and 2 F fewer and the surface without its Mg atom and 2 F. The vacancy was also searched without the limit on moves. Molecules' shapes and spins were searched with the learned potential OrbMol-v2. DFT relaxed the lowest one or few of each, and its own lowest is given. A lower form may exist.", "crystal": "The bulk crystal is MgF₂ in the space group P4_2/mnm, relaxed in r²SCAN+rVV10, with a 5×5×7 mesh of k-points."}, "known_errors": ["This sort missed our check against the temperatures at which chlorosilanes and TiCl₄ begin to etch fluoride powders, which tests only an order. Over 17 cases, the energy of an atom's whole removal from one flat face in r²SCAN+rVV10 put 28 of 38 like pairs (74%) in the measured order, where the mark was 75% and chance gives 50%. Those cases rest on seven slabs, and no other ligand or sort of surface was tested.", "A search with twice the effort and another seed led DFT to a form of one of the changed surfaces over 0.1 eV lower in 11 of 46 repeated cases (by up to 1.33 eV). Those repeats were made without any deeper search. On halides, slabs with 1.5 to 2.1 times the atoms changed 12 cases' energies by 0.076 eV on average (2.1% of their mean size), and by at most 0.22. VASP, on the same structures and where it found the same total moments, changed 26 cases' energies by 0.035 eV on average (1.3% of their mean size), and by at most 0.18. A finer k-mesh changed 24 cases' energies by 0.007 eV on average (0.2% of their mean size), and by at most 0.08.", "With two or more ligands on the atom, one search alone can miss a far lower form. ", "Molecules and crystals passed our check of the changes between like cases, against measured or tabulated enthalpies, which include the vibrations that these energies lack. r²SCAN+rVV10's mean errors, with their shares of the enthalpies' mean size, were 0.17 eV (5%) for 19 sublimations of halides, 0.10 eV (9%) for 13 gaseous dimers and adducts, 0.31 eV (33%) for 9 gas reactions that each exchange two to four F for Cl (half of it from InF₃ alone) and 0.33 eV (35%) for 4 reactions that form gaseous acetylacetonates. In the first two groups its values mostly lie above the enthalpies. On r²SCAN+rVV10's structures the four shares were 4, 8, 50 and 52% in HSE06-D3(BJ); 11, 10, 39 and 46% in rev-vdW-DF2; 43, 42, 41 and 53% in RPBE; 4, 5, 35 and 24% in ωB97M-V.", "Energies are electronic ones, extrapolated to no smearing, with no zero-point, thermal or entropy terms and no spin–orbit coupling. They hold for this slab and coverage, and the slab's size wasn't varied for this case.", "These are differences between minima. No barrier was calculated, nor any decomposition of the ligands, and each gas is the one written molecule, though some would condense or form larger ones."], "values": [{"quantity": "energy to take up the last ligand from its acid", "definition": "[the surface with 1 OH on its Mg atom and 1 F fewer] + H₂O → [the surface with 2 OH on its Mg atom and 2 F fewer] + HF", "eV": {"r²SCAN+rVV10": 0.61, "HSE06-D3(BJ)": 0.56, "rev-vdW-DF2": 0.59, "RPBE": 0.69, "ωB97M-V": 0.57}, "agreement": "The 4 methods with dispersion agree on the sign, and span 0.05 eV, or 8% of r²SCAN+rVV10's value. RPBE, without dispersion, has the same sign as r²SCAN+rVV10."}, {"quantity": "energy for the atom to leave with its ligands", "definition": "[the surface with 2 OH on its Mg atom and 2 F fewer] → [the surface without its Mg atom and 2 F] + Mg(OH)₂", "eV": {"r²SCAN+rVV10": 6.37, "HSE06-D3(BJ)": 6.19, "rev-vdW-DF2": 5.64, "RPBE": 4.44, "ωB97M-V": 6.16}, "agreement": "The 4 methods with dispersion agree on the sign, and span 0.73 eV, or 11% of r²SCAN+rVV10's value. RPBE, without dispersion, has the same sign as r²SCAN+rVV10."}, {"quantity": "energy for the atom to leave as its plain halide", "definition": "[the starting surface] → [the surface without its Mg atom and 2 F] + MgF₂", "eV": {"r²SCAN+rVV10": 6.21, "HSE06-D3(BJ)": 5.95, "rev-vdW-DF2": 5.42, "RPBE": 4.37, "ωB97M-V": 5.95}, "agreement": "The 4 methods with dispersion agree on the sign, and span 0.79 eV, or 13% of r²SCAN+rVV10's value. RPBE, without dispersion, has the same sign as r²SCAN+rVV10."}, {"quantity": "energy of the whole removal from this site", "definition": "[the starting surface] + 2 H₂O → [the surface without its Mg atom and 2 F] + Mg(OH)₂ + 2 HF", "eV": {"r²SCAN+rVV10": 7.56, "HSE06-D3(BJ)": 7.28, "rev-vdW-DF2": 6.78, "RPBE": 5.78, "ωB97M-V": 7.27}, "agreement": "The 4 methods with dispersion agree on the sign, and span 0.78 eV, or 10% of r²SCAN+rVV10's value. RPBE, without dispersion, has the same sign as r²SCAN+rVV10."}, {"quantity": "energy of the vacancy's healing", "definition": "[the surface without its Mg atom and 2 F] → [the surface without its Mg atom and 2 F, with its other metal atoms free to change sites]", "eV": {"HSE06-D3(BJ)": -0.99, "rev-vdW-DF2": -1.0, "RPBE": -0.99, "ωB97M-V": -1.03}}, {"quantity": "energy of the whole removal from the bulk crystal", "definition": "[one Mg atom's share of the bulk crystal] + 2 H₂O → Mg(OH)₂ + 2 HF", "eV": {"r²SCAN+rVV10": 5.72, "HSE06-D3(BJ)": 5.56, "rev-vdW-DF2": 5.18, "RPBE": 4.45, "ωB97M-V": 5.5}, "agreement": "The 4 methods with dispersion agree on the sign, and span 0.54 eV, or 9% of r²SCAN+rVV10's value. RPBE, without dispersion, has the same sign as r²SCAN+rVV10."}], "notes": ["The energies of leaving and removal are to the vacancy at the atom's own site. Adding the energy of healing gives them once its neighbours have moved."], "states": {"about": "All of these are r²SCAN+rVV10's, unless a key names another method. An atom's number is its place in the cell, and a bonded neighbour is any atom within about 1.3 times the sum of the covalent radii. A slab's gap and edges are those of the whole thin slab at its k-points, surface states and underside included, so they aren't the material's own. Where a molecule has no bound empty level, its LUMO is a state of its box. The dipole is the whole cell's, and is positive where its positive end is on top. Numbers differ from state to state. Positions are those of the reacting atom, its ligands and their bonded neighbours, or of the atoms around a vacancy, with the vacuum along +z.", "each": [{"state": "the starting surface", "formula": "Mg₄₈F₉₆", "bonded_neighbours_Å": {"Mg47": "F111 1.91, F96 1.96, F128 1.96, F121 1.96, F118 1.96"}, "bonds_that_tie_it_to_the_surface_Å": {"Mg47": [1.91, 1.96, 1.96, 1.96, 1.96]}, "bader_charges_e": {"Mg47": 1.8}, "gap_eV": {"r²SCAN+rVV10": 6.8, "HSE06-D3(BJ)": 8.13}, "band_edges_from_the_vacuum_eV": {"r²SCAN+rVV10": {"highest_filled": -9.19, "lowest_empty": -2.39}, "HSE06-D3(BJ)": {"highest_filled": -10.33, "lowest_empty": -2.2}}, "dipole_e_Å": 0.01, "positions_Å": "Mg47 3.25 3.04 13.72; F96 2.03 4.55 13.90; F111 3.25 3.04 11.81; F118 4.48 1.52 13.90; F121 4.49 4.55 13.90; F128 2.03 1.52 13.91"}, {"state": "the surface with 1 OH on its Mg atom and 1 F fewer", "formula": "Mg₄₈HOF₉₅", "bonded_neighbours_Å": {"Mg47": "F111 1.92, F121 1.96, F118 1.97, F96 1.98, O144 2.00"}, "bonds_that_tie_it_to_the_surface_Å": {"Mg47": [1.92, 1.96, 1.97, 1.98]}, "ligands'_bonds_to_metal_atoms_Å": ["OH: O144–Mg20 2.13, O144–Mg46 2.01, O144–Mg47 2.00"], "rise_from_its_starting_place_Å": 0.02, "bader_charges_e": {"Mg47": 1.79, "O144": -1.45, "sum over the ligands": -0.85}, "gap_eV": {"r²SCAN+rVV10": 6.7, "HSE06-D3(BJ)": 7.95}, "dipole_e_Å": 0.11}, {"state": "the surface with 2 OH on its Mg atom and 2 F fewer", "formula": "Mg₄₈H₂O₂F₉₄", "other_starts_relaxed_by_dft_lie_higher_by_eV": [0.19, 0.28], "bonded_neighbours_Å": {"Mg47": "F110 1.94, F120 1.98, F117 1.98, O145 2.03, O143 2.03"}, "bonds_that_tie_it_to_the_surface_Å": {"Mg47": [1.94, 1.98, 1.98]}, "ligands'_bonds_to_metal_atoms_Å": ["OH: O143–Mg22 2.13, O143–Mg47 2.03, O143–Mg48 2.00", "OH: O145–Mg20 2.13, O145–Mg46 2.00, O145–Mg47 2.03"], "rise_from_its_starting_place_Å": 0.06, "bader_charges_e": {"Mg47": 1.78, "O143": -1.45, "O145": -1.45, "sum over the ligands": -1.71}, "gap_eV": {"r²SCAN+rVV10": 6.62, "HSE06-D3(BJ)": 7.83}, "band_edges_from_the_vacuum_eV": {"r²SCAN+rVV10": {"highest_filled": -8.78, "lowest_empty": -2.17}, "HSE06-D3(BJ)": {"highest_filled": -9.81, "lowest_empty": -1.98}}, "dipole_e_Å": 0.23, "positions_Å": "Mg20 0.03 1.52 13.89; Mg22 0.03 4.55 13.89; Mg46 3.32 0.01 13.73; Mg47 3.32 3.04 13.78; Mg48 3.32 6.07 13.73; F110 3.16 3.04 11.84; F117 4.58 1.52 13.68; F120 4.58 4.56 13.68; O143 2.12 4.58 14.32; H144 1.87 4.62 15.25; O145 2.12 1.49 14.32; H146 1.87 1.46 15.25"}, {"state": "H₂O", "formula": "H₂O", "bonded_neighbours_Å": {"H1": "O2 0.96"}, "bader_charges_e": {"H1": 0.57, "O2": -1.14}}, {"state": "HF", "formula": "HF", "bonded_neighbours_Å": {"H1": "F2 0.92"}, "bader_charges_e": {"H1": 0.72, "F2": -0.72}}, {"state": "the surface without its Mg atom and 2 F", "formula": "Mg₄₇F₉₄", "other_starts_relaxed_by_dft_lie_higher_by_eV": [0.09, 0.3], "bonded_neighbours_Å": {"F109": "Mg31 1.88, Mg29 1.89", "F94": "Mg47 1.87, Mg22 1.88", "F116": "Mg46 1.85, Mg34 1.88", "F125": "Mg20 1.86, Mg46 1.88", "Mg47": "F94 1.87, F131 1.89, F112 1.94, F97 2.03, F121 2.07", "Mg36": "F130 1.87, F131 1.88, F117 1.92, F119 2.04, F118 2.06", "Mg22": "F94 1.88, F127 1.89, F96 1.94, F126 1.98, F95 2.09", "Mg20": "F125 1.86, F133 1.90, F124 1.94, F126 1.99, F93 2.02"}, "gap_eV": {"r²SCAN+rVV10": 6.23, "HSE06-D3(BJ)": 7.53}, "dipole_e_Å": 0.28, "positions_Å": "Mg20 -0.02 1.34 13.72; Mg22 0.05 4.73 13.71; Mg36 6.48 4.38 13.76; Mg47 3.29 5.99 13.79; F94 1.91 4.73 13.98; F109 3.29 3.06 11.81; F116 4.62 1.34 13.96; F125 1.82 1.34 13.99"}, {"state": "Mg(OH)₂", "formula": "MgH₂O₂", "bonded_neighbours_Å": {"Mg1": "O4 1.77, O2 1.77"}, "bader_charges_e": {"Mg1": 1.77, "O2": -1.47, "O4": -1.47}, "homo_lumo_gap_eV": {"r²SCAN+rVV10": 5.31, "HSE06-D3(BJ)": 6.05}, "positions_Å": "Mg1 8.51 8.03 8.01; O2 7.01 8.94 7.84; H3 6.38 9.50 7.40; O4 10.02 7.12 8.19; H5 10.63 6.52 8.61"}, {"state": "MgF₂", "formula": "MgF₂", "bonded_neighbours_Å": {"Mg1": "F3 1.74, F2 1.74"}, "bader_charges_e": {"Mg1": 1.78, "F3": -0.89}}, {"state": "the surface without its Mg atom and 2 F, with its other metal atoms free to change sites", "formula": "Mg₄₇F₉₄", "bonded_neighbours_Å": {"Mg22": "F95 1.91, F110 1.92, F120 1.97, F117 1.98, F127 1.99", "F110": "Mg22 1.92, Mg29 1.98, Mg31 1.99", "F117": "Mg46 1.95, Mg22 1.98, Mg34 2.05", "F95": "Mg22 1.91, Mg47 1.91", "F127": "Mg46 1.99, Mg22 1.99, Mg20 2.01", "F120": "Mg22 1.97, Mg47 1.97, Mg36 1.98", "Mg20": "F94 1.87, F133 1.90, F126 1.96, F93 2.01, F127 2.01", "Mg24": "F97 1.87, F128 1.90, F100 1.96, F99 2.01, F98 2.01"}, "gap_eV": {"r²SCAN+rVV10": 6.66, "HSE06-D3(BJ)": 7.96}, "dipole_e_Å": 0.46}]}, "run_times": ["r²SCAN+rVV10 relaxation in our DFT code, with the learned potential PET-MAD choosing the steps, 9 runs (141 to 146 atoms): 34 to 203 s each on 16 vCPUs (AMD EPYC, Intel Xeon).", "r²SCAN+rVV10 single point in our DFT code, with a search for lower electronic states, 9 runs (141 to 146 atoms): 56 to 117 s each on 16 vCPUs (AMD EPYC).", "search for low forms with the learned potential PET-MAD and D3(BJ), 7 runs (141 to 146 atoms): 1,077 to 3,970 s each on 16 vCPUs (AMD EPYC, Intel Xeon).", "search for low forms with the learned potential PET-MAD and D3(BJ) (144 atoms): 3,133 s on 32 vCPUs (AMD EPYC).", "rev-vdW-DF2 single point in our DFT code, with a search for lower electronic states, 5 runs (141 to 146 atoms): 37 to 133 s each on 16 vCPUs (AMD EPYC, Intel Xeon).", "RPBE single point in our DFT code, with a search for lower electronic states, 5 runs (141 to 146 atoms): 31 to 103 s each on 16 vCPUs (AMD EPYC).", "HSE06-D3(BJ) single point in our DFT code, with a search for lower electronic states, 2 runs (144 to 146 atoms): 17 s each on one H100.", "ωB97M-V single point in our DFT code, with a search for lower electronic states, 3 runs (141 to 144 atoms): 32 to 34 s each on one H200.", "HSE06-D3(BJ) single point in our DFT code, with a search for lower electronic states (145 atoms): 551 s on 16 vCPUs (AMD EPYC).", "ωB97M-V single point in our DFT code, with a search for lower electronic states (145 atoms): 1,214 s on 16 vCPUs (AMD EPYC).", "ωB97M-V single point in our DFT code, with a search for lower electronic states (146 atoms): 40 s on one H100.", "search for a molecule's low forms with the learned potential OrbMol-v2, 4 runs (2 to 5 atoms): 8 to 19 s each on 8 vCPUs (AMD EPYC).", "r²SCAN+rVV10 relaxation of a molecule in our DFT code, with the learned potential OrbMol-v2 choosing the steps, 4 runs (2 to 5 atoms): 12 to 32 s each on 16 vCPUs (AMD EPYC).", "r²SCAN+rVV10 single point of a molecule in our DFT code, with a search for lower electronic states, 4 runs (2 to 5 atoms): 31 to 49 s each on 8 vCPUs (AMD EPYC, AMD EPYC 9755).", "rev-vdW-DF2 single point of a molecule in our DFT code, with a search for lower electronic states, 4 runs (2 to 5 atoms): 17 to 80 s each on 8 vCPUs (AMD EPYC, Intel Xeon).", "RPBE single point of a molecule in our DFT code, with a search for lower electronic states, 4 runs (2 to 5 atoms): 9 to 15 s each on 8 vCPUs (AMD EPYC, AMD EPYC 9755).", "HSE06-D3(BJ) single point of a molecule in our DFT code, with a search for lower electronic states, 4 runs (2 to 5 atoms): 19 to 74 s each on 8 vCPUs (AMD EPYC, Intel Xeon).", "ωB97M-V single point of a molecule in our DFT code, with a search for lower electronic states, 4 runs (2 to 5 atoms): 62 to 216 s each on 8 vCPUs (AMD EPYC, Intel Xeon).", "HSE06-D3(BJ) single point in our DFT code, with a search for lower electronic states, 2 runs (141 atoms): 14 to 17 s each on one H200.", "r²SCAN+rVV10 single point of the bulk crystal in our DFT code, with a search for lower electronic states (6 atoms): 4 s on 16 vCPUs (AMD EPYC).", "rev-vdW-DF2 single point of the bulk crystal in our DFT code, with a search for lower electronic states (6 atoms): 4 s on 16 vCPUs (AMD EPYC).", "RPBE single point of the bulk crystal in our DFT code, with a search for lower electronic states (6 atoms): 3 s on 16 vCPUs (AMD EPYC).", "HSE06-D3(BJ) single point of the bulk crystal in our DFT code, with a search for lower electronic states (6 atoms): 53 s on 16 vCPUs (AMD EPYC).", "ωB97M-V single point of the bulk crystal in our DFT code, with a search for lower electronic states (6 atoms): 18 s on one H200."]}